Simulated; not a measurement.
{"formula": "C14H16N2O6S2", "space_group": "P2_1/c", "property": "relaxed structure and formation energy", "method": {"name": "r²SCAN+rVV10", "program": "dft", "known_error": "On molecular and organic crystals with hydrogen in our tests, none with a Hubbard U, it put 14 formation energies 0.1 eV per atom below their measured enthalpies, and made volumes 5% too small, on average. Its competing phases and elements may have used any of our builds. Put on one zero, their energies agreed within 0.13 meV per atom in nine of ten, but about one magnetic run in fifty ended in another state."}, "notes": ["The hull is built from a list of measured and predicted phases of these elements, in the same method. Most of those were relaxed by a learned potential and then loosely by DFT, which in a few left the potential's cell as it was.", "The formation energy leaves out zero-point energy, which matters with so much hydrogen, and in our tests those of compounds rich in N–H bonds lay 0.06 to 0.19 eV per atom below their measured enthalpies.", "The cohesive energy is relative to free atoms, and not to free molecules.", "An organic compound can lie far above the hull and still keep, since its bonds change only over high barriers.", "The groups are judged by their atoms' distances, and leave out bonds to metals.", "A label such as C1 counts that element's sites, in the structure's order.", "The formation energy is relative to graphite, H₂ molecules, O₂ molecules, N₂ molecules and orthorhombic S₈.", "Our list of phases has no other structure of this formula, so none was compared.", "In a crystal of molecules, the gap in r²SCAN+rVV10 was typically 35 to 45% narrower than by G₀W₀ in our tests."], "structure": {"cell": {"a": 12.215, "b": 5.24, "c": 13.694, "beta": 115.87}, "sites": [["C", "4e", 0.0383, 0.0765, 0.4251], ["C", "4e", 0.0522, 0.7221, 0.0669], ["C", "4e", 0.0885, 0.6383, 0.9894], ["C", "4e", 0.1008, 0.1117, 0.3538], ["C", "4e", 0.1842, 0.7414, 0.9603], ["C", "4e", 0.2925, 0.1761, 0.6905], ["C", "4e", 0.4535, 0.1921, 0.9008], ["H", "4e", 0.0922, 0.6131, 0.6181], ["H", "4e", 0.2463, 0.6025, 0.8458], ["H", "4e", 0.2226, 0.1637, 0.7198], ["H", "4e", 0.2577, 0.2345, 0.1109], ["H", "4e", 0.3309, -0.0123, 0.6914], ["H", "4e", 0.374, 0.1642, 0.9166], ["H", "4e", 0.4862, 0.0083, 0.8871], ["H", "4e", 0.4739, 0.7082, 0.0325], ["O", "4e", 0.084, 0.2234, 0.7867], ["O", "4e", 0.2496, 0.5746, 0.4985], ["O", "4e", 0.3512, 0.6179, 0.7958], ["N", "4e", 0.1864, 0.5821, 0.8809], ["S", "4e", 0.4117, 0.1216, 0.2803]], "relaxed_in": "r²SCAN+rVV10", "before_relaxation": {"source": "a measured one from the Crystallography Open Database", "space_group": "P2_1/c", "cell": {"a": 12.415, "b": 5.327, "c": 13.805, "beta": 114.53}, "sites": [["C", "4e", 0.0381, 0.0711, 0.425], ["C", "4e", 0.0511, 0.7149, 0.0672], ["C", "4e", 0.0872, 0.6363, 0.9896], ["C", "4e", 0.1, 0.1032, 0.353], ["C", "4e", 0.1813, 0.74, 0.96], ["C", "4e", 0.2961, 0.179, 0.6929], ["C", "4e", 0.4484, 0.1923, 0.8965], ["H", "4e", 0.0847, 0.6438, 0.6114], ["H", "4e", 0.228, 0.599, 0.8525], ["H", "4e", 0.2347, 0.16, 0.7196], ["H", "4e", 0.2614, 0.246, 0.1216], ["H", "4e", 0.3291, 0.014, 0.6892], ["H", "4e", 0.3789, 0.1725, 0.9124], ["H", "4e", 0.4757, 0.0267, 0.8853], ["H", "4e", 0.4882, 0.7239, 0.0437], ["O", "4e", 0.0836, 0.2392, 0.7853], ["O", "4e", 0.2457, 0.5812, 0.4985], ["O", "4e", 0.351, 0.6105, 0.7965], ["N", "4e", 0.1841, 0.5871, 0.8805], ["S", "4e", 0.4099, 0.1241, 0.2797]]}}, "values": {"formation_energy_eV_per_atom": -0.339, "energy_above_hull_meV_per_atom": 209, "cohesive_energy_eV_per_atom": 4.79, "band_gap_eV": 2.08, "gap_is_direct": false, "least_direct_gap_eV": 2.2, "density_g_per_cm3": 1.57, "volume_Å3_per_atom": 9.86, "magnetic_order": "none", "covalent_groups_of_non_metals_per_formula_unit": {"C10H4N2O4": 1, "C2H6OS": 2}, "dimensions_of_bonding": 0, "is_polar": false, "nearest_neighbours_Å": {"H–N": 1.04, "C–H": 1.08, "C–O": 1.21, "C–C": 1.39, "O–S": 1.52}, "neighbours": {"C1 and C3": "3 C at 1.39 to 1.49 Å", "C2": "1 H at 1.08 Å and 2 C at 1.39 Å (C–C–C 115°)", "C4 and C5": "1 O at 1.21 to 1.22 Å, 1 N at 1.38 to 1.39 Å and 1 C at 1.49 Å", "C6 and C7": "3 H at 1.09 Å and 1 S at 1.79 Å", "H1, H3, H4, H5, H6, H7 and H8": "1 C at 1.08 to 1.09 Å", "H2": "1 N at 1.04 Å, facing 1 O at 1.70 Å (N–H···O 175°)", "O1 and O2": "1 C at 1.21 to 1.22 Å", "O3": "1 S at 1.52 Å", "N": "1 H at 1.04 Å and 2 C at 1.38 and 1.39 Å (C–N–C 112°)", "S": "1 O at 1.52 Å and 2 C at 1.79 Å"}, "lowest_mixture_of_other_formulas": [{"formula": "C", "share_of_atoms": 0.338}, {"formula": "H2O", "space_group": "R-3", "share_of_atoms": 0.263, "formation_energy_eV_per_atom": -1.067, "structure_is_from": "the Materials Project"}, {"formula": "(NH4)2CO3·H2O", "space_group": "Pnma", "share_of_atoms": 0.212, "formation_energy_eV_per_atom": -0.855, "structure_is_from": "OQMD"}, {"formula": "(NH4)2S5", "space_group": "P2_1/c", "share_of_atoms": 0.141, "formation_energy_eV_per_atom": -0.3, "structure_is_from": "the Materials Project"}, {"formula": "(NH4)2SO4", "space_group": "Pna2_1", "share_of_atoms": 0.047, "formation_energy_eV_per_atom": -0.92, "structure_is_from": "the Materials Project"}], "energy_above_that_mixture_meV_per_atom": 209}, "measured": ["Measured at 180 K: a = 12.415 Å, b = 5.327 Å, c = 13.805 Å and β = 114.53° (Bond, Acta Crystallographica E, 2002; COD 2200854). The relaxed volume is 5.0% smaller. In the measured cell, the relaxed fractional coordinates put every atom but H within 0.09 Å of its measured place, and every H within 0.28 Å. A measured place of H is often rough, above all where it was found with X-rays, which hardly see H and put it too near the atom that it is bonded to."], "notes_on_the_results": {"notes": ["DFT reaches this structure both by itself and after a learned potential has taken the relaxation's first steps. No distortion of lower symmetry was looked for, except any that an order of spins or orbitals brings, so the crystal may be unstable against one.", "Its volume ends 5% smaller than in the measured structure from which it began. The calculation leaves out thermal and zero-point expansion.", "The strongest bonds, judged by their lengths, form separate C₁₀H₄O₄N₂ and C₂H₆OS groups, and the shortest contact between those is H–O at 1.70 Å. Between atoms other than H it is O–N at 2.74 Å.", "No moments survive from a start with parallel spins.", "The band gap is indirect, from Γ to the zone-boundary point k = (0.5, 0.5, −0.5). The least direct gap lies at the zone-boundary point k = (0.5, 0.5, 0). Here k is in the reciprocal axes of the conventional cell."]}, "run_times": {"relaxation_and_ground_state": ["The learned potential PET-MAD, first guess at the structure, which DFT may not use (80 atoms): 22 s on 4 vCPUs (Intel Xeon).", "r²SCAN+rVV10 single point, 2 runs (80 atoms, 15 k-points, spin-polarised): 9 to 22 s each on 16 vCPUs.", "r²SCAN+rVV10 relaxation, 4 runs (80 atoms): from 9 s (12 k-points, 5 steps) to 42 s (15 k-points, 12 steps) on 16 vCPUs, summing to 1.8 min.", "r²SCAN+rVV10 single point with band energies, 3 runs (80 atoms, 16 k-points): from 20 s (bands at 62 k-points) to 1.7 min (bands at 37 k-points) on 16 vCPUs, summing to 2.4 min.", "Together these used 78 vCPU-minutes."]}}